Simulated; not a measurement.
{"formula": "Co3Cr3Sb2O16", "space_group": "P1", "property": "magnetic ordering temperature, exchange couplings and magnons", "method": {"name": "r²SCAN+U (U = 2.3 eV on Co and 1 eV on Cr) fit to collinear orders' energies, with a classical Monte Carlo", "program": "The DFT code and UppASD 6.0.2", "known_error": "On oxides and fluorides with a U it was mostly too low, and came within a quarter of the measured ordering temperature for 7 of 9 in our first test but only 1 of 11 in a second, where it gave 0.1 to 2 times the measured one, and it was far too high for a ferromagnetic iodide."}, "notes": ["These values belong to the calculated collinear order, which may well not be the real one, and another order would have others.", "The couplings are from the energies of collinear orders, with the relaxed crystal held. 25 runs were made, in cells of up to 48 atoms. The k-meshes have 40 to 75 points.", "The Curie–Weiss temperature is much rougher than an ordering temperature, and can have the wrong sign where couplings compete.", "A coupling's neighbours are the number of such pairs that an atom of its first site has, on average.", "With a U the couplings and magnons may still be too strong. Classical spins order too low, which can hide that in the temperature.", "An element's sites are numbered as they come in the structure.", "The values leave out spin–orbit coupling.", "The remaining notes are on the crystal's structure and ground state.", "In our tests on oxides, the gap in r²SCAN with a U missed measured ones by 0.5 eV on average, and was about as often too wide as too narrow.", "r²SCAN+U can choose the wrong magnetic order, or give one to a crystal that really has none."], "caution": "Some of these results are doubtful; see the notes after them.", "structure": {"cell": {"a": 5.689, "b": 5.705, "c": 9.13, "alpha": 88.79, "beta": 88.94, "gamma": 60.29}, "sites": [["Co", "1a", 0, 0, 0], ["Co", "1a", 0.0047, 0.5064, -0.0016], ["Co", "1a", 0.8257, 0.3345, 0.4947], ["Cr", "1a", 0.33, 0.831, 0.4883], ["Cr", "1a", 0.3397, 0.3334, 0.5098], ["Cr", "1a", 0.5018, -0.0024, 0.992], ["Sb", "1a", 0.5234, 0.4953, 0.7756], ["Sb", "1a", 0.8434, 0.8192, 0.2722], ["O", "1a", 0.0054, -0.007, 0.3892], ["O", "1a", 0.0098, 0.4858, 0.3833], ["O", "1a", 0.1387, 0.6844, 0.1183], ["O", "1a", 0.1604, 0.1644, 0.0951], ["O", "1a", 0.1636, 0.1686, 0.5883], ["O", "1a", 0.2131, 0.6452, 0.6272], ["O", "1a", 0.3483, 0.3283, 0.8931], ["O", "1a", 0.3431, 0.8382, 0.8877], ["O", "1a", 0.4962, 0.4918, 0.3898], ["O", "1a", 0.5063, 0.9904, 0.3894], ["O", "1a", 0.653, 0.6467, 0.6141], ["O", "1a", 0.6536, 0.1985, 0.626], ["O", "1a", 0.6865, 0.6885, 0.1177], ["O", "1a", 0.6947, 0.1285, 0.1199], ["O", "1a", 0.8527, 0.836, 0.8943], ["O", "1a", 0.8593, 0.329, 0.8833]], "relaxed_in": "r²SCAN+U (U = 2.3 eV on Co and 1 eV on Cr)", "starting_structure": "a calculated one from the Materials Project"}, "values": {"curie_temperature_K": 21, "mean_field_temperature_K": 161, "curie_weiss_temperature_K": 119, "model_keeps_the_order": true, "magnon_bandwidth_meV": 84, "mean_spins_with_what_they_induce_μB": {"Co1": 1.0, "Cr1": 2.0, "Cr2": 2.0, "Cr3": 2.0}, "chief_couplings": [{"pair": "Cr1–Cr2", "distance_Å": 2.81, "neighbours": 1, "J_meV": 14.2}, {"pair": "Cr1–Cr2", "distance_Å": 2.9, "neighbours": 1, "J_meV": 27.4}, {"pair": "Co1–Cr3", "distance_Å": 2.85, "neighbours": 1, "J_meV": 10.2}, {"pair": "Co1–Cr3", "distance_Å": 2.85, "neighbours": 1, "J_meV": 4.5}, {"pair": "Co1–Cr1", "distance_Å": 4.76, "neighbours": 1, "J_meV": 2.0}]}, "ground_state": {"method": "r²SCAN+U", "program": "dft", "energy_above_hull_meV_per_atom": 167, "magnetic_order": "ferromagnetic", "kind_of_order_is_decided_in_this_method": false}, "notes_on_the_results": {"notes": ["They are fitted to E = −Σ J e·e over pairs of unit vectors, so a positive J favours parallel spins. There are 7 couplings, out to 4.8 Å, which take in those of longer bonds. Of the couplings, 2 are too small to tell from none, and taken as none. The fit misses the energies by 0.97 meV per spin, where those energies span 30 meV per spin. So large a misfit could hide weak couplings that matter, so the results are rough. One of the orders lies 3.2 meV per spin below the calculated order.", "All of one atom's couplings add up to: Co1 +16.7, Cr1 +43.6, Cr2 +41.6, Cr3 +14.7 meV.", "In the model this order is stable against every small turn, so no spiral, canting or other order lies lower.", "In one direction its order has next to no stiffness, since its layers or chains are hardly coupled or since couplings cancel, and a lone layer or chain of such spins never quite orders. So the Monte Carlo's figure is only an estimate: the temperature at which the order spreads across the finite sample that was simulated, or across one of its layers. Whether and where the real crystal orders would depend on its anisotropy and on quantum fluctuations, which are left out.", "The magnons are from linear spin-wave theory without anisotropy, and some spins twist almost freely, at least in one direction, so no stiffness is given for the long waves.", "With the same couplings, quantum spins that all had one S would have mean-field and Curie–Weiss temperatures (S + 1)/S times as large as these classical ones. But the model's moments differ in size, and if the real spins do too, no such factor holds.", "The remaining notes are on the crystal's structure and ground state.", "The magnetic order is undecided, since the lowest states are too close to rank with confidence."]}, "run_times": {"this_property": ["r²SCAN+U single point, 25 runs (spin-polarised): from 31 s (24 atoms, 75 k-points) to 6.6 min (48 atoms, 45 k-points) on 16 vCPUs, summing to 72 min.", "UppASD, classical Heisenberg Monte Carlo temperature scan with the model's ground state and spin waves (4 spins and 5 couplings per cell, supercells of some thousands of spins): 23 s on 16 vCPUs (Intel Xeon).", "Together these used 19 vCPU-hours."]}}